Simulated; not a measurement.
{"formula": "GdCuAl3", "space_group": "I4mm", "property": "orbital make-up of the electronic states", "method": {"name": "r²SCAN, with Löwdin's projections of the states", "program": "our DFT code", "known_error": "In our tests on 61 crystals, our DFT code and VASP agreed within 0.05 eV on a centre and 1 point on a share nine times in ten, but another choice of orbitals often changes a share by 10 to 60% of itself, and typically moves a centre by 0.1 eV, or by 0.3 for an early metal's d and 0.7 for a metal's p."}, "notes": ["Our DFT code projects the states on free atoms' orbitals, made orthogonal by Löwdin's method, and our own script averages over energy, so counts and shares are approximate.", "A shell's centre is the mean energy of the middle 80% of its filled states, over all its element's atoms, and its marks are the means around their 10% and 90% points. Its count includes its share of the bonds, so a formally empty shell has one too.", "r²SCAN puts Gd's filled 4f states about 3 eV too high, and its empty ones too low.", "Energies are from the Fermi level, and states are counted down to −12 eV, or −17 for Gd 5d and Al 3p. A shell may have gaps between its marks, so its centre is a mean and needn't be a level. Weight in a distant band can pull a mark far out, and the centre too.", "Densities of states are of both spins, and are converged to about 5%, except beside narrow peaks and in dips. Those at the Fermi level are averaged over about 0.1 eV, so beside a steep edge they take in its tail.", "The rest of the states lies in shells that aren't named, such as most elements' outer s, or in no orbital, as between the atoms. Most metals' empty p shells aren't projected on, so their neighbours' counts and shares take in part of that weight.", "The d shell of Gd is wide enough to take in part of the neighbours' states, so its weight in the filled states and at the Fermi level can be too high.", "These states are calculated without spin–orbit coupling, which would split Gd 4f.", "The remaining notes are on the crystal's structure and ground state.", "r²SCAN can choose the wrong magnetic order in a metal."], "caution": "The crystal's structure or ground state is in some doubt; see the notes after the results.", "structure": {"cell": {"a": 4.148, "c": 10.612}, "sites": [["Gd", "2a", 0, 0, 0], ["Cu", "2a", 0, 0, 0.3716], ["Al", "2a", 0, 0, 0.5925], ["Al", "4b", 0, 0.5, 0.2517]], "relaxed_in": "r²SCAN", "starting_structure": "a calculated one from the Materials Project"}, "values": {"filled_shells": {"Gd 5d": {"electrons_per_atom": 2.4, "centre_eV": -2.17, "lower_mark_eV": -5.9, "upper_mark_eV": -0.4}, "Gd 4f": {"electrons_per_atom": 7.0, "centre_eV": -5.34, "lower_mark_eV": -5.4, "upper_mark_eV": -5.3}, "Cu 3d": {"electrons_per_atom": 9.7, "centre_eV": -3.86, "lower_mark_eV": -4.5, "upper_mark_eV": -3.0}, "Al 3p": {"electrons_per_atom": 2.3, "centre_eV": -3.18, "lower_mark_eV": -7.1, "upper_mark_eV": -0.8}}, "states_at_the_fermi_level_per_eV_per_atom": 0.24, "mean_states_per_eV_per_atom_in_ranges_from_the_fermi_level": {"−1.5 to 0 eV": 0.44, "−0.3 to 0 eV": 0.3, "0 to 0.3 eV": 0.21, "0 to 1.5 eV": 0.37}, "shares_at_the_fermi_level_percent": {"Al 3p": 43, "Gd 5d": 38, "Cu 3d": 4, "Gd 4f": 2, "the rest": 13}, "states_at_the_fermi_level_per_eV_per_atom_of_its_element": {"Gd 5d": 0.45, "Gd 4f": 0.028, "Cu 3d": 0.052, "Al 3p": 0.17}}, "ground_state": {"method": "r²SCAN", "program": "our DFT code", "energy_above_hull_meV_per_atom": 0, "magnetic_order": "antiferromagnetic", "kind_of_order_is_decided_in_this_method": false}, "notes_on_the_results": {"notes": ["Within 1.5 eV of the Fermi level the density of states, per eV and atom and averaged over about 0.1 eV, is highest (0.97) at the upper end of that range. Within 1.5 eV of the Fermi level it is lowest (0.17) at +0.40 eV.", "The remaining notes are on the crystal's structure and ground state.", "The magnetic order is undecided, since the lowest states are too close to rank with confidence."]}, "run_times": {"this_property": ["Our DFT code, r²SCAN single point with density of states (10 atoms, 405 k-points, 2,601-point k-mesh for the density of states, spin-polarised): 78 s on 16 vCPUs (AMD EPYC)."]}}